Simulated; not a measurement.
{"formula": "Sr2Ca(AsO4)2", "space_group": "R-3m", "property": "relaxed structure and formation energy", "method": {"name": "r²SCAN", "program": "dft", "known_error": "On oxides and halides in our tests, it missed measured formation enthalpies by 0.07 eV per atom and volumes by 1% on average. Its competing phases and elements may have used one too. Put on one zero, their energies agreed within 0.13 meV per atom in nine of ten, but about one magnetic run in fifty ended in another state."}, "notes": ["A learned potential took the relaxation's first steps, and DFT finished it. No distortion of lower symmetry was looked for, except any that an order of spins or orbitals brings, so the crystal may be unstable against one.", "The hull is built from a list of measured and predicted phases of these elements, in the same method. Most of those were relaxed by a learned potential and then loosely by DFT, which in a few left the potential's cell as it was.", "A label such as O1 counts that element's sites, in the structure's order.", "Our list of phases has no other structure of this formula, so none was compared.", "The gap in r²SCAN is typically 20 to 30% too narrow, by our tests."], "values": {"formation_energy_eV_per_atom": -2.493, "energy_above_hull_meV_per_atom": 18, "cohesive_energy_eV_per_atom": 5.12, "band_gap_eV": 5.04, "gap_is_direct": false, "least_direct_gap_eV": 5.12, "density_g_per_cm3": 4.65, "volume_Å3_per_atom": 13.54, "magnetic_order": "none", "dimensions_of_bonding": 3, "is_polar": false, "nearest_neighbours_Å": {"As–O": 1.66, "Sr–O": 2.33, "Ca–O": 2.52}, "neighbours": {"Sr": "10 O (1 at 2.33, 3 at 2.60 and 6 at 2.86 Å)", "Ca": "12 O (6 at 2.52 and 6 at 3.22 Å) [distorted CaO₁₂ icosahedron]", "As": "4 O (1 at 1.66 and 3 at 1.69 Å) [AsO₄ tetrahedron]", "O1": "1 As at 1.66 Å, 1 Sr at 2.33 Å and 3 Ca at 3.22 Å", "O2": "1 As at 1.69 Å, 1 Ca at 2.52 Å and 3 Sr (1 at 2.60 and 2 at 2.86 Å)"}, "shortest_distances_of_other_pairs_Å": {"Sr–Sr": 3.49, "Ca–As": 3.49, "Sr–Ca": 3.98}, "lowest_mixture_of_other_formulas": [{"formula": "Sr3(AsO4)2", "space_group": "R-3m", "share_of_atoms": 0.667, "formation_energy_eV_per_atom": -2.519, "structure_is_from": "the Materials Project"}, {"formula": "Ca3(AsO4)2", "space_group": "R3", "share_of_atoms": 0.333, "formation_energy_eV_per_atom": -2.496, "structure_is_from": "the Materials Project"}], "energy_above_that_mixture_meV_per_atom": 18}, "structure": {"cell": {"a": 5.554, "c": 19.77}, "sites": [["Sr", "6c", 0, 0, 0.2015], ["Ca", "3a", 0, 0, 0], ["As", "6c", 0, 0, 0.4035], ["O", "6c", 0, 0, 0.3193], ["O", "18h", 0.1669, 0.8331, 0.0982]], "relaxed_in": "r²SCAN", "before_relaxation": {"source": "a calculated one, made by putting other elements into a structure from the Materials Project or the Crystallography Open Database and relaxing it with the learned potential PET-OMat", "space_group": "R-3m", "cell": {"a": 5.633, "c": 20}, "sites": [["Sr", "6c", 0, 0, 0.2019], ["Ca", "3a", 0, 0, 0], ["As", "6c", 0, 0, 0.4035], ["O", "6c", 0, 0, 0.3189], ["O", "18h", 0.1658, 0.8342, 0.0981]]}}, "notes_on_the_results": {"notes": ["Through its 10 O, Sr shares faces with 3 Sr and 4 Ca, edges with 3 As, and corners with 6 Sr and 4 As. Through its 12 O, Ca shares faces with 8 Sr, and edges with 6 Ca and 6 As. Through its 4 O, As shares edges with 3 Sr and 3 Ca, and corners with 4 Sr.", "The formation energy is relative to fcc Sr (ferromagnetic in r²SCAN, unlike the real metal; the moments lower that metal by about 8 meV per Sr atom), fcc Ca, black As (not its usual form) and O₂ molecules.", "No moments survive from a start with parallel spins.", "The band gap is indirect, from the zone-boundary point k = (0, 0, 1.5) to Γ. The least direct gap lies at Γ. Here k is in the reciprocal axes of the conventional cell."]}, "run_times": {"relaxation_and_ground_state": ["The learned potential PET-MAD, first guess at the structure, which DFT may not use (13 atoms): 10 s on 4 vCPUs (Intel Xeon).", "r²SCAN single point, 2 runs (13 atoms): 10 s (4×4×4 k-mesh, spin-polarised) and 13 s (245 k-points) on 4 vCPUs (AMD EPYC).", "r²SCAN relaxation (13 atoms, 4×4×4 k-mesh, 5 steps): 13 s on 4 vCPUs (AMD EPYC).", "r²SCAN single point with band energies, 2 runs (13 atoms, 4×4×4 k-mesh): 8 s (bands at 17 k-points) and 11 s (bands at 51 k-points) on 4 vCPUs (AMD EPYC).", "Together these used 4.3 vCPU-minutes."]}}